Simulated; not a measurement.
{"formula": "Sr2Ag12In5", "space_group": "R-3m", "property": "Bader charges", "method": {"name": "r²SCAN, with Bader's analysis of the density", "program": "our DFT code", "known_error": "In our tests on over 100 crystals, our DFT code's and VASP's mean charges of an element differed by 0.01 e in the median, and by about 0.3 e at most, in perchlorates, where our DFT code's match a calculation with all the electrons."}, "notes": ["Sites are numbered by element in the order of the structure's list, and are given only where an element's atoms differ by 0.05 e or more.", "A Bader charge is not an oxidation state: in a salt it's usually smaller, and in an alloy it also counts how the atoms share the space.", "Our own script averages the atoms' charges, and gives any maximum of the density on a bond between two like atoms of a non-metal or metalloid to those atoms.", "Electrons between the atoms, as in an electride, count as an atom's unless the density has a maximum there."], "structure": {"cell": {"a": 9.892, "c": 14.38}, "sites": [["Sr", "6c", 0, 0, 0.3463], ["Ag", "18f", 0.3054, 0, 0], ["Ag", "18h", 0.1632, 0.8368, 0.4856], ["In", "6c", 0, 0, 0.0979], ["In", "9d", 0.5, 0, 0.5]], "relaxed_in": "r²SCAN", "starting_structure": "a calculated one from the Alexandria database"}, "values": {"mean_charges_e": {"Sr": 1.44, "Ag": -0.29, "In": 0.12}, "charges_of_unlike_sites_e": {"In1": 0.03, "In2": 0.18}, "mean_basin_volumes_Å3": {"Sr": 20.1, "Ag": 21.6, "In": 21.4}}, "ground_state": {"method": "r²SCAN", "program": "our DFT code", "energy_above_hull_meV_per_atom": 41, "magnetic_order": "none"}, "run_times": {"this_property": ["Our DFT code, r²SCAN single point with Bader charges (19 atoms, 256 k-points): 41 s on 16 vCPUs (Intel Xeon)."]}}